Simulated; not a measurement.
{"material": "amorphous Hf₅₁Zr₂₉Al₂₀ oxide", "family": "amorphous high-κ oxides", "design": {"base": "Hf", "second": "Zr", "second_percent": 29, "third": "Al", "third_percent": 20, "fourth": null, "fourth_percent": 0, "nitrogen": 0}, "nominal_atomic_percent": {"Al": 6.9, "Hf": 17.59, "O": 65.52, "Zr": 10.0}, "method": "The learned potential PET-MAD-S 1.6 cooled 6 melts of about 100 atoms (starting temperature 4100 to 4500 K) at 90 to 290 K/ps, with its pressure corrected to DFT's, to 45% of their starting temperature, and then to 300 K in a few ps. r²SCAN+rVV10 then relaxed each glass's atoms and volume at 0 K. Springs kept the hot anions from pairing. So fast a quench leaves more disorder than a real glass has, and the composition may really crystallise or unmix. VASP then calculated the cells in r²SCAN+rVV10 at one k-point, without spin. A cell counts as relaxed if no force is over 0.15 eV/Å. A learned potential proposes how the ions follow a strain or a field, and directions in which it slides are pinned. That can leave one cell's modulus a fifth too high. The moduli are Voigt's averages, an upper bound. Neighbours are counted within 1.32 times the cation's usual distance to its three nearest anions, and their means are over the cations. The mean bond length averages each kind of bond's median. The formation energy is from the elements' crystals and molecules, whose runs had their own cutoff and k-meshes, with no correction. The electrons' responses are plain r²SCAN's. The spectrum is of independent electrons on a finer mesh, with the empty bands raised by HSE06's shift. Tauc's line is fitted where α is 30,000 to 200,000 per cm, and no gap is given where it ends well below the cells' lowest transitions. The index is at 633 nm, from ε∞ in a finite field, with that spectrum's dispersion.", "check_against_measurements": {"summary": "Against measurements on dense films and bulk glasses of oxides and oxynitrides, this method's mean error, and its root-mean-square error in a change, were: density 1% low and 5% (45 cases); Young's modulus 18% low and 21% (29 cases); index 1% high and 3% (34 cases); dielectric constant κ 3% low and 37% (76 cases); Tauc gap 13% low and 23% (31 cases, and 1 with no value). Over amorphous materials of all sorts, they were 1% high and 2% for 50 bond lengths, and 1% high and 13% for 53 coordination numbers. No formation energy or thermal conductivity was compared.", "properties": {"density": {"bar": "met", "least_change_taken_as_resolved": "12%"}, "Young's modulus": {"bar": "missed, with an error in a change of 21% (23% among films), against a bar of 11% and 64% for predicting no change", "least_change_taken_as_resolved": "26%"}, "refractive index": {"bar": "missed, with an error in a change of 4.1% among films, against a bar of 3.5% and 19% for predicting no change", "least_change_taken_as_resolved": "7%"}, "dielectric constant κ": {"bar": "missed, with an error in a change of 37% (45% among films), against a bar of 15% and 90% for predicting no change", "least_change_taken_as_resolved": "57%"}, "Tauc gap": {"bar": "missed, with an error in a change of 23%, against a bar of 9% and 39% for predicting no change", "least_change_taken_as_resolved": "26%"}, "mean bond length": {"bar": "missed, with an error in a change of 2.7% among films, against a bar of 2% and 22% for predicting no change", "least_change_taken_as_resolved": "4%"}, "mean coordination number": {"bar": "missed, with an error in a change of 13% (15% among films), against a bar of 10% and 69% for predicting no change", "least_change_taken_as_resolved": "17%"}}}, "density_g_per_cm3": {"mean": 7.313, "standard_error": 0.117, "cells": 6}, "youngs_modulus_gpa": {"mean": 144.012, "standard_error": 6.459, "cells": 6}, "refractive_index": {"mean": 2.074, "standard_error": 0.013, "cells": 4}, "static_dielectric_constant": {"mean": 19.86, "standard_error": 1.554, "cells": 4}, "tauc_gap_ev": {"mean": 5.237, "standard_error": 0.064, "cells": 4}, "mean_coordination": {"mean": 6.12, "standard_error": 0.096, "cells": 6}, "mean_bond_length_angstrom": {"mean": 2.073, "standard_error": 0.009, "cells": 6}, "formation_energy_ev_per_atom": {"mean": -3.605, "standard_error": 0.006, "cells": 6}, "reuss_lower_bound_on_youngs_modulus_gpa": 132.136, "neighbours": {"Al": {"O": {"number": 4.81, "median_distance_angstrom": 1.817}}, "Hf": {"O": {"number": 6.425, "median_distance_angstrom": 2.109}}, "O": {"Al": {"number": 0.511, "median_distance_angstrom": 1.817}, "Hf": {"number": 1.724, "median_distance_angstrom": 2.109}, "Zr": {"number": 0.987, "median_distance_angstrom": 2.142}}, "Zr": {"O": {"number": 6.5, "median_distance_angstrom": 2.142}}}, "spectrum": {"note": "Near and below the gap it includes the defect states that so fast a quench leaves.", "photon_energy_ev": [4.2, 4.7, 5.2, 5.7, 6.2, 6.7, 7.2, 7.7, 8.2], "epsilon_2": [0.0, 0.0, 0.037, 0.279, 1.024, 2.219, 3.434, 4.347, 4.929]}, "notes_on_the_results": {"remarks": ["1 of the 6 melts showed Bragg peaks at first, and ended amorphous only when cooled again, faster.", "HSE06's highest filled and lowest empty levels at Γ, which may be a defect's, lie 4.89, 4.95, 5.12, 5.22 eV apart in the cells. It puts the six levels on each side of the gap 1.14 eV further apart, on average, than r²SCAN does.", "Tauc's line is fitted to the cells' mean r²SCAN spectrum of independent electrons, raised by that much, where α is 30,000 to 200,000 cm⁻¹. α first reaches 10,000 cm⁻¹ at 5.40 eV and 100,000 cm⁻¹ at 6.10 eV.", "The cells' own indices are 2.057, 2.076, 2.111, 2.052, and those cells' mean density is 7.393 g/cm³."]}, "run_times": ["melt and quench on the learned potential PET-MAD-S 1.6 (with VASP's single points, to correct its pressure), 6 runs (96 to 104 atoms): 3,926 to 6,239 s each on 4 vCPUs (AMD EPYC, Intel Xeon).", "r²SCAN+rVV10 relaxation in VASP, 6 runs (96 to 104 atoms): 294 to 819 s each on 16 vCPUs (AMD EPYC).", "r²SCAN response to a field in VASP, 4 runs (96 to 104 atoms): 1,230 to 1,479 s each on 16 vCPUs (AMD EPYC, Intel Xeon).", "r²SCAN+rVV10 force constants in VASP, 4 runs (96 to 104 atoms): 505 to 860 s each on 16 vCPUs (AMD EPYC, Intel Xeon).", "r²SCAN+rVV10 elastic constants in VASP, 6 runs (96 to 104 atoms): 767 to 1,356 s each on 16 vCPUs (AMD EPYC, Intel Xeon).", "HSE06 levels in VASP, 4 runs (96 to 104 atoms): 240 to 295 s each on 16 vCPUs (AMD EPYC).", "r²SCAN optical spectrum in VASP, 4 runs (96 to 104 atoms): 607 to 860 s each on 16 vCPUs (AMD EPYC, Intel Xeon)."]}